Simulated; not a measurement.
{"formula": "TaON", "space_group": "P2_1/c", "property": "doping limits", "method": {"name": "r²SCAN supercells of the charged native defects, at one k-point, corrected for their size, and set against HSE06's band edges, with the energies of some that come near setting a limit from a larger supercell of 192 atoms", "program": "VASP 6.6.1, with our DFT code for the band edges and the permittivity, and pydefect 0.10.1 for the correction", "known_error": "Where two crystals' limits differed by 0.75 eV or more, the one with the lower value had reached the higher measured carrier density in 26 of 26 p-type pairs, mostly against three oxides, and 36 of 47 n-type ones, and in wide gaps the limits can be too hopeful by 0.7 eV or more."}, "notes": ["The limits are from vacancies of Ta, O and N; interstitial Ta, O and N; the antisites O on N, O on Ta, N on Ta, Ta on O, Ta on N and N on O. Net charges are in brackets, with any spin. With its electrons paired, each is taken at its usual charges, or, if it has none, at growing charges of both signs, up to one that is too great for it, and beyond 4 only as far as its ions' full charges lead. Unpaired electrons are tried where one of those states has a level for them. A listed state needn't be the defect's stable one anywhere in the gap, and at a high charge may include carriers that the host traps beside it. The supercell has 96 atoms, and its images lie 10.4 Å apart. There, at one mean-value k-point, away from Γ, VASP relaxed 136 defect structures with PBEsol, and then, with r²SCAN, each defect's best at each charge that it held. A relaxation stops, often at its first step in the second functional, once it is predicted to gain under 4 meV more in the first or 8 meV in the second, and that gain is counted. One that runs out of steps may have up to 50 meV left. The size correction (after Kumagai and Oba) uses a static permittivity of 19 to 33 by axis.", "A limit is the Fermi level at which the first of these native defects costs nothing, and says nothing of whether a dopant dissolves or is shallow.", "The remaining notes are on the crystal's structure and ground state.", "The gap in r²SCAN is typically 20 to 30% too narrow, by our tests."], "caution": "The crystal's structure or ground state is in some doubt; see the notes after the results.", "values": {"host_band_gap_eV": 3.12, "p_type_limit_above_valence_band_eV": 2.07, "n_type_limit_below_conduction_band_eV": -0.29, "growth_for_these_limits": "the best for each doping"}, "structure": {"cell": {"a": 4.972, "b": 5.035, "c": 5.186, "beta": 99.64}, "sites": [["Ta", "4e", 0.207, 0.0453, 0.2839], ["O", "4e", 0.4378, 0.1742, 0.653], ["N", "4e", 0.0557, 0.744, 0.5211]], "relaxed_in": "r²SCAN", "starting_structure": "a measured one from the Crystallography Open Database"}, "ground_state": {"method": "r²SCAN", "program": "our DFT code", "energy_above_hull_meV_per_atom": 0, "magnetic_order": "none"}, "notes_on_the_results": {"notes": ["Aligned by the mean electrostatic potential, HSE06's valence-band top lies 0.54 eV below r²SCAN's, and its conduction-band bottom 0.26 eV above r²SCAN's, whose gap is 2.33 eV with the supercell's settings. These values leave out spin–orbit coupling, which hardly changes the ground state's gap. HSE06 can make a gap this wide too narrow, and both limits too hopeful. In our tests the limits were up to 0.7 eV too hopeful in main-group oxides and nitrides, and the gaps fell shortest in salts, while those of titanates and a tantalate were about right. The chemical potentials are bounded by the crystal's competing phases, calculated in our DFT code with r²SCAN at 0 K, and by N₂ and O₂ at 1000 K and 1 bar, with free energies from CODATA and the NIST-JANAF tables. Any lower form of its own formula is ignored.", "With r²SCAN, VASP also relaxed the defects that come within 0.2 eV of setting a limit in a larger supercell, of 192 atoms whose images lie 13.1 Å apart, and corrected them likewise. That changed their energies by +0.01 eV for O on N (+) and +0.01 eV for N on O (−). The results include those changes, while the structures and the other defects' energies are the first cell's. The first cell alone gave a p-type limit of 2.08 eV and an n-type limit of −0.28 eV. In our tests, doubling the cell once more moved such defects' pinning levels by 0.03 eV on average, either way, and by 0.16 at most.", "p-type limit: 2.07 eV, counted from the valence-band top into the gap. With the Fermi level there, O on N (+) costs nothing. This is in the growth that favours p-type doping most, with chemical potentials, counted from the elements at 0 K, of −1.69 eV for Ta, −3.82 eV for O and −1.03 eV for N, in equilibrium with N₂ gas at 1000 K and 1 bar and solid TaN from the Materials Project.", "In that growth, with the Fermi level at the valence-band top, the formation energies, in the order in which the donors would pin it, are −2.07 eV for O on N (+), −4.34 eV for the N vacancy (3+), −2.89 eV for the O vacancy (2+), −2.57 eV for the N vacancy (2+, spin 1/2), −8.06 eV for Ta on N (8+), −6.78 eV for Ta on N (7+, spin 1/2), −6.75 eV for Ta on O (7+), −5.51 eV for Ta on O (6+, spin 1/2), −4.54 eV for interstitial Ta (5+), −0.89 eV for the N vacancy (+), −5.24 eV for Ta on N (6+), −3.19 eV for interstitial Ta (4+, spin 1/2), −3.92 eV for Ta on N (5+, spin 1/2), −3.37 eV for Ta on O (5+, spin 1), −0.65 eV for the O vacancy (+, spin 1/2), −2.41 eV for Ta on N (4+), −2.17 eV for Ta on O (4+, spin 1/2), −0.78 eV for Ta on O (3+), −0.54 eV for Ta on N (3+, spin 1/2), 0.93 eV for Ta on O (2+, spin 1/2), 1.86 eV for interstitial N (3+), 1.40 eV for Ta on N (2+), 2.78 eV for interstitial N (2+, spin 1/2), 7.49 eV for N on Ta (4+), 7.17 eV for N on Ta (3+, spin 1/2), 3.03 eV for Ta on O (+), 6.98 eV for N on Ta (2+), 3.53 eV for interstitial N (+), 12.51 eV for O on Ta (3+), 13.09 eV for O on Ta (2+, spin 1/2), 9.27 eV for N on Ta (+, spin 1/2) and 14.78 eV for O on Ta (+). Where a defect costs more at a greater charge, by these energies it never takes that charge with the Fermi level in the gap. O on N (+) has 4 Ta at 2.10 to 2.22 Å, 1 O at 2.48 Å and 2 N at 2.48 to 2.56 Å, where N had 4 Ta at 2.05 to 2.17 Å, 1 O at 2.50 Å and 2 N at 2.52 to 2.59 Å.", "n-type limit: −0.29 eV, counted from the conduction-band bottom into the gap, and so inside the band. Only with the Fermi level there would N on O (−) cost nothing. In a gap this wide, the error in that edge leaves it open whether n-type doping is hindered. This is in the growth that favours n-type doping most, with chemical potentials, counted from the elements at 0 K, of −1.26 eV for Ta, −3.82 eV for O and −1.45 eV for N, in equilibrium with solid TaN from the Materials Project and solid Ta₂O₅ (structure by analogy). The limit depends on how stable solid Ta₂O₅ really is, for which only a predicted structure was used.", "In that growth, with the Fermi level at the conduction-band bottom, the formation energies, in the order in which the acceptors would pin it, are 0.29 eV for N on O (−), 3.74 eV for the Ta vacancy (5−), 4.87 eV for the Ta vacancy (4−, spin 1/2), 3.82 eV for interstitial N (3−), 2.91 eV for interstitial O (2−), 7.94 eV for O on Ta (5−), 8.48 eV for N on Ta (4−), 9.13 eV for O on Ta (4−, spin 1/2), 4.86 eV for interstitial N (2−, spin 1/2), 8.57 eV for N on Ta (3−, spin 1/2), 9.80 eV for O on Ta (3−), 4.46 eV for interstitial N (−), 9.09 eV for N on Ta (2−), 4.96 eV for interstitial O (−, spin 1/2), 11.19 eV for O on Ta (2−, spin 1/2), 10.78 eV for N on Ta (−, spin 1/2) and 13.02 eV for O on Ta (−, spin 1). Where a defect costs more at a greater charge, by these energies it never takes that charge with the Fermi level in the gap. N on O (−) has 3 Ta at 1.95 to 2.11 Å, where O had 3 Ta at 2.01 to 2.16 Å.", "The N vacancy (3−), the N vacancy (−), the N vacancy (2−), O on Ta (7−), O on Ta (6−), N on Ta (6−), N on Ta (5−), Ta on O (−), Ta on N (2−) and Ta on N (−) are left out, since each doesn't hold that charge here, and gives electrons to the conduction band or to distant atoms. Whether a defect holds a charge was tested only in PBEsol or r²SCAN, so a state that is left out might be held with the Fermi level between r²SCAN's band edge and HSE06's. The n-type limit lies beyond r²SCAN's own band edge, so such a state could pin the Fermi level sooner. A hole or an electron in a wide orbital that is made of a band's own states is taken to move with that band's edge from r²SCAN to HSE06. The formation energies above include that change, which is 1.07 eV for N on Ta (4+) and 0.54 eV for N on Ta (3+, spin 1/2).", "The remaining notes are on the crystal's structure and ground state.", "Only estimates put some other structures of this formula higher, so one may still be lower. They rest partly on a stored DFT result in ABINIT's r²SCAN, shifted by a fit to the scale of our DFT code's r²SCAN, and partly on a structure that a learned potential relaxed, and DFT didn't."]}, "run_times": {"this_property": ["Our DFT code, r²SCAN single point (12 atoms, 80 k-points): 8 s on 4 vCPUs (AMD EPYC).", "Our DFT code, HSE06 single point with band energies (12 atoms, 80 k-points, bands at 5 k-points): 49 s on 16 vCPUs (AMD EPYC).", "Our DFT code, r²SCAN single point with band energies (12 atoms, 160 k-points, bands at 4 k-points): 14 s on 4 vCPUs (AMD EPYC).", "Our DFT code, r²SCAN DFPT Γ-point phonons, permittivity and Born charges with their ground state (12 atoms, 120 k-points, further k-points of its own for the field's response): 18 s on 16 vCPUs (AMD EPYC).", "pydefect, finite-size charge corrections, 191 runs: 2 to 4 s each on 4 vCPUs, summing to 7.5 min.", "Its runs, timed or not, include those on the perfect crystal, and any on an element, but not those behind its hull of competing phases."]}}